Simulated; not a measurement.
{"material": "amorphous Hf₇₇Si₂₃ oxynitride with 29% N", "nominal_atomic_percent": {"Hf": 28.03, "N": 18.44, "O": 45.15, "Si": 8.37}, "how_its_cells_were_made": "The learned potential PET-MAD-S 1.6 cooled 6 melts of about 98 atoms (starting temperature 4400 to 4500 K) at 97 to 99 K/ps, with its pressure corrected to DFT's, to 45% of their starting temperature, and then to 300 K in a few ps. VASP, in r²SCAN+rVV10 without spin, then relaxed each glass's atoms and volume at 0 K. Springs kept the hot anions from pairing. So fast a quench leaves more disorder than a real glass has, and the composition may really crystallise or unmix.", "cell": "Number 5 of 6. One cell's values scatter about the glass's.", "atoms_in_the_cell": {"Hf": 27, "N": 18, "O": 43, "Si": 8}, "structure": {"method": "A learned potential's quench, last relaxed in r²SCAN+rVV10 by our DFT code.", "cubic_cell_side_angstrom": 10.603, "positions_angstrom": {"Hf": [[6.76, 9.81, 0.8], [4.85, 6.21, 6.49], [3.92, 1.95, 0.59], [0.44, 2.77, 7.78], [0.81, 0.04, 5.32], [4.75, 4.63, 3.81], [5.92, 1.05, 8.77], [9.6, 4.96, 2.61], [7.79, 5.21, 5.44], [2.33, 6.68, 3.64], [2.74, 8.76, 0.48], [6.87, 2.41, 5.82], [3.8, 3.09, 6.84], [0.44, 3.26, 0.38], [9.79, 0.02, 10.44], [0.13, 8.3, 8.23], [2.43, 0.48, 8.92], [4.65, 9.86, 6.55], [2.58, 5.7, 9.19], [10.59, 7.39, 1.09], [9.95, 7.77, 4.68], [6.97, 4.49, 0.53], [7.31, 9.9, 4.1], [3.45, 10.25, 3.66], [2.14, 2.78, 3.15], [8.49, 10.15, 7.06], [8.69, 2.11, 3.06]], "N": [[9.46, 6.3, 6.55], [5.89, 4.43, 5.59], [2.79, 10.23, 5.6], [2.25, 2.89, 1.15], [8.44, 3.46, 1.56], [0.68, 9.42, 1.11], [0.12, 6.73, 3.0], [10.15, 9.64, 3.77], [1.56, 0.69, 3.38], [4.16, 6.36, 4.59], [7.1, 0.63, 2.35], [8.54, 8.3, 8.28], [8.05, 0.91, 5.04], [4.22, 1.35, 2.69], [3.75, 4.98, 7.73], [1.2, 6.79, 5.31], [8.22, 6.37, 1.09], [5.28, 1.71, 6.77]], "O": [[8.73, 3.85, 4.31], [2.81, 8.56, 2.72], [2.9, 0.21, 0.24], [8.08, 3.84, 6.99], [4.09, 2.23, 9.21], [7.91, 5.99, 9.09], [5.35, 9.91, 4.55], [1.85, 6.94, 0.44], [5.63, 3.02, 1.34], [8.26, 6.5, 3.84], [8.14, 8.75, 5.49], [5.45, 0.48, 0.08], [4.2, 10.4, 8.43], [1.74, 9.18, 9.13], [3.38, 3.2, 4.86], [6.25, 5.56, 2.62], [0.65, 1.49, 9.71], [10.03, 7.12, 9.78], [1.42, 4.06, 9.34], [6.99, 8.4, 2.55], [6.88, 6.61, 6.73], [3.82, 7.44, 9.58], [6.83, 3.25, 9.43], [4.81, 8.53, 0.95], [10.44, 1.35, 6.49], [2.23, 1.93, 7.43], [10.55, 9.09, 6.35], [9.97, 0.97, 1.76], [7.83, 1.59, 7.78], [6.64, 8.0, 10.08], [9.51, 3.26, 9.13], [1.24, 6.51, 7.94], [4.42, 8.03, 6.96], [5.36, 5.77, 0.14], [10.03, 10.24, 8.53], [8.76, 8.83, 0.43], [7.86, 0.39, 10.1], [6.55, 10.08, 7.52], [0.75, 4.26, 6.54], [0.07, 5.1, 0.92], [6.4, 2.72, 3.76], [2.81, 4.83, 2.96], [0.17, 3.24, 2.94]], "Si": [[8.2, 6.8, 7.65], [7.31, 6.81, 2.47], [0.56, 5.87, 6.53], [8.31, 7.44, 10.02], [5.84, 1.81, 2.54], [0.37, 10.39, 2.49], [5.18, 7.33, 10.45], [8.09, 3.09, 8.43]]}}, "density": {"method": "The volume that VASP's r²SCAN+rVV10 gave after the learned potential's quench.", "known_error": "It was 4% from the measured density (root mean square) in 45 oxide glasses and dense films.", "g_per_cm3": 8.34}, "thermal_conductivity": {"method": "Calculated by the harmonic theory of Allen and Feldman, in r²SCAN+rVV10 without spin, by our plane-wave PAW DFT code. That relaxed the cell's atoms again at its volume, to 0.003 eV/Å, and found its force constants by perturbation theory, at 500 eV and Γ. They were interpolated to 4×4×4 wavevectors, with the long-ranged forces of the Born charges. A mode's diffusivity sums its couplings to the others by the heat flux, and we gave that sum's delta function a Gaussian's standard deviation of 1.3 meV, which is four spacings of the lower half of the modes. The modes have Bose–Einstein statistics, and the structure is frozen at every temperature. Anharmonicity, the long free paths of sound waves, any electrons' heat and a film's interfaces are left out.", "known_error": "It usually reads low, and it failed its check on films. For about 55 bulk oxide glasses at room temperature, it gave a median 0.8 of the measured value, and 0.65 to 1.1 for eight in ten. About a quarter of those were measured as diffusivities, which we multiplied by our own heat capacities. For 19 oxide and nitride films the median was 0.8 too, but that range was 0.5 to 1.6, and it predicted the changes between one laboratory's films no better than assuming none. In–Zn and In–Ga–Zn oxides read 0.45 to 0.75, and no oxide of Hf or Zr could be checked. Other temperatures are nearly unchecked, and the cold values can be much lower still, as Si₃N₄'s was at 100 K.", "at_300_k_w_per_m_k": 0.689, "along_x_y_and_z_at_300_k_w_per_m_k": [0.726, 0.66, 0.682], "by_temperature_w_per_m_k": {"100 K": 0.339, "150 K": 0.464, "200 K": 0.562, "250 K": 0.635, "300 K": 0.689, "400 K": 0.76, "500 K": 0.801, "600 K": 0.826}}, "dielectric_response": {"method": "Perturbation theory in r²SCAN+rVV10 by our DFT code, on a shifted 2×2×2 mesh, with the ions' part from the harmonic modes at Γ. One soft mode can dominate that part in a cell.", "known_error": "These weren't themselves checked against measurements. In 356 oxide cells both constants were a median 2% above those of a method in VASP, whose static constant erred by about 25% against measured oxides. That one was 1.6 to 1.8 times too high for five of nine films with much La or Zr, and only 0.4 to 0.6 of the four highest measured constants, those of Nb₂O₅, SrTa₂O₆, LaLuO₃ and a bismuth borate.", "electronic_dielectric_constant": 4.79, "static_dielectric_constant": 20.7, "mean_born_charges_e": {"Hf": 4.89, "N": -2.98, "O": -2.47, "Si": 3.48}}, "run_times": ["r²SCAN+rVV10 relaxation, perturbation theory with a field and Allen–Feldman sums in our DFT code (96 atoms): 726 s on 16 vCPUs (AMD EPYC)."]}